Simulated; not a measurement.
{"formula": "CsCuZnS2", "space_group": "Cmme", "property": "relaxed structure and formation energy", "method": {"name": "r²SCAN+rVV10", "program": "dft"}, "notes": ["A learned potential took the relaxation's first steps, and DFT finished it. No distortion of lower symmetry was looked for, except any that an order of spins or orbitals brings, so the crystal may be unstable against one.", "The hull is built from a list of measured and predicted phases of these elements, in the same method. Most of those were relaxed by a learned potential and then loosely by DFT, which in a few left the potential's cell as it was.", "In our tests the cohesive energies of 22 transition metals missed by 0.4 eV per atom on average, and a compound carries its elements' errors in proportion.", "The formation energy is relative to bcc Cs, fcc Cu, hcp Zn and orthorhombic S₈.", "Our list of phases has no other structure of this formula, so none was compared.", "r²SCAN+rVV10 puts Cu's and Ag's filled d levels too high, so such a compound's gap is typically 0.6 to 1.1 eV too narrow, and can close."], "values": {"formation_energy_eV_per_atom": -0.949, "energy_above_hull_meV_per_atom": 6, "cohesive_energy_eV_per_atom": 3.5, "band_gap_eV": 2.25, "gap_is_direct": false, "least_direct_gap_eV": 2.27, "density_g_per_cm3": 4.51, "volume_Å3_per_atom": 24.02, "magnetic_order": "none", "dimensions_of_bonding": 3, "is_polar": false, "nearest_neighbours_Å": {"Cu–S": 2.15, "Zn–S": 2.37, "Cs–S": 3.52}, "neighbours": {"Cs": "8 S (2 at 3.52, 4 at 3.64 and 2 at 3.71 Å) and 2 Cu at 3.67 Å [CsS₈ cube]", "Cu": "2 S at 2.15 Å (180° apart)", "Zn": "4 S at 2.37 Å [ZnS₄ tetrahedron, angles 102 to 115°]", "S": "1 Cu at 2.15 Å, 2 Zn at 2.37 Å and 4 Cs (1 at 3.52, 2 at 3.64 and 1 at 3.71 Å)"}, "shortest_distances_of_other_pairs_Å": {"Cu–Cu": 2.98, "Zn–Zn": 2.98, "Cu–Zn": 3.32}, "lowest_mixture_of_other_formulas": [{"formula": "Cs2Zn3S4", "space_group": "Ibam", "share_of_atoms": 0.6, "formation_energy_eV_per_atom": -1.189, "structure_is_from": "the Materials Project"}, {"formula": "CsCu2S2", "space_group": "I4/mmm", "share_of_atoms": 0.333, "formation_energy_eV_per_atom": -0.726, "structure_is_by_analogy": true}, {"formula": "Cu", "share_of_atoms": 0.067}], "energy_above_that_mixture_meV_per_atom": 6}, "measured": ["Measured on CsCuZnS2 (tetragonal, I4/mmm): density 4.78 g/cm³ (X-ray density).", "Measured on CsCuZnS2 (phase not stated): density 4.78 g/cm³ (calculated from X-ray cell)."], "structure": {"cell": {"a": 5.965, "b": 13.583, "c": 5.93}, "sites": [["Cs", "4g", 0, 0.25, 0.2352], ["Cu", "4c", 0, 0, 0], ["Zn", "4b", 0.25, 0, 0.5], ["S", "8m", 0, 0.0977, 0.7155]], "relaxed_in": "r²SCAN+rVV10", "before_relaxation": {"source": "a calculated one from the Alexandria database", "space_group": "Cmme", "cell": {"a": 6.154, "b": 13.858, "c": 6.027}, "sites": [["Cs", "4g", 0, 0.25, 0.2398], ["Cu", "4c", 0, 0, 0], ["Zn", "4b", 0.25, 0, 0.5], ["S", "8m", 0, 0.095, 0.7145]]}}, "notes_on_the_results": {"notes": ["Through its 4 S, Zn shares edges with 2 Zn. That count leaves out Cs and Cu.", "No moments survive from a start with parallel spins.", "The band gap is indirect, from the zone-boundary point k = (0, 0, 0.5) to the zone-boundary point k = (0, 1, 0). The least direct gap lies at the zone-boundary point k = (0, 1, 0). Here k is in the reciprocal axes of the conventional cell."], "on_the_method": {"known_error": "On compounds with a large volume per atom in our tests, it missed measured formation enthalpies by 0.06 eV per atom and volumes by 1.7% on average. Its competing phases and elements may have used any of our builds. Put on one zero, their energies agreed within 0.13 meV per atom in nine of ten, but about one magnetic run in fifty ended in another state."}}, "run_times": {"relaxation_and_ground_state": ["The learned potential PET-MAD, first guess at the structure, which DFT may not use (10 atoms): 9 s on 4 vCPUs (AMD EPYC).", "r²SCAN+rVV10 single point, 2 runs (10 atoms): 14 s (36 k-points, spin-polarised) and 20 s (160 k-points) on 4 vCPUs (Intel Xeon).", "r²SCAN+rVV10 relaxation (10 atoms, 36 k-points, 5 steps): 19 s on 4 vCPUs (Intel Xeon).", "r²SCAN+rVV10 single point with band energies (10 atoms, 36 k-points, bands at 63 k-points): 7 s on 16 vCPUs (Intel Xeon).", "r²SCAN+rVV10 single point with band energies (10 atoms, 36 k-points, bands at 15 k-points): 18 s on 4 vCPUs (Intel Xeon).", "Together these used 7.2 vCPU-minutes."]}}